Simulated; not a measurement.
{"material": "amorphous Zr₇₆Y₂₄ oxide", "nominal_atomic_percent": {"O": 65.28, "Y": 8.33, "Zr": 26.39}, "how_its_cells_were_made": "The learned potential PET-MAD-S 1.6 cooled 6 melts of about 98 atoms (starting temperature 3800 to 4300 K) at 84 to 840 K/ps, with its pressure corrected to DFT's, to 45% of their starting temperature, and then to 300 K in a few ps. VASP, in r²SCAN+rVV10 without spin, then relaxed each glass's atoms and volume at 0 K. Springs kept the hot anions from pairing. So fast a quench leaves more disorder than a real glass has, and the composition may really crystallise or unmix.", "cell": "Number 6 of 6. One cell's values scatter about the glass's.", "atoms_in_the_cell": {"O": 64, "Y": 8, "Zr": 26}, "structure": {"method": "A learned potential's quench, last relaxed in r²SCAN+rVV10 by our DFT code.", "cubic_cell_side_angstrom": 10.723, "positions_angstrom": {"O": [[2.49, 0.17, 4.65], [1.86, 4.96, 7.48], [1.5, 3.54, 0.67], [10.69, 8.89, 4.12], [5.13, 8.59, 6.68], [5.06, 6.29, 9.18], [3.77, 4.18, 4.64], [2.6, 2.56, 2.92], [3.71, 6.31, 6.34], [2.2, 6.37, 10.17], [6.19, 5.28, 0.35], [5.15, 2.66, 5.87], [7.55, 1.61, 1.74], [3.64, 3.13, 8.56], [5.5, 4.68, 7.34], [6.54, 8.22, 8.68], [0.17, 5.74, 2.51], [5.74, 2.73, 0.27], [5.42, 7.66, 0.86], [9.19, 1.76, 9.96], [2.84, 8.4, 1.26], [8.04, 10.13, 10.32], [10.36, 6.63, 5.96], [1.93, 6.43, 4.52], [0.0, 10.13, 10.17], [0.87, 0.55, 7.36], [2.38, 2.47, 6.23], [7.01, 0.28, 8.14], [8.12, 7.48, 1.28], [4.29, 8.18, 3.82], [0.82, 2.76, 8.7], [10.47, 5.12, 9.55], [9.68, 9.56, 6.54], [6.38, 9.66, 1.9], [2.43, 1.05, 10.3], [7.04, 2.83, 8.81], [9.78, 4.46, 7.17], [7.75, 5.47, 8.89], [10.51, 1.31, 4.91], [2.12, 8.8, 6.14], [9.22, 1.97, 7.36], [0.65, 7.54, 8.19], [3.77, 9.04, 9.62], [7.66, 1.27, 4.5], [3.77, 4.38, 10.63], [10.5, 2.82, 2.25], [5.89, 6.14, 5.09], [7.44, 9.18, 4.25], [2.96, 5.76, 2.28], [5.08, 0.3, 4.78], [0.15, 3.92, 4.75], [8.51, 4.09, 0.43], [5.72, 5.27, 2.82], [9.04, 7.6, 9.68], [0.14, 7.95, 0.96], [5.34, 0.2, 10.23], [3.89, 0.17, 7.36], [8.09, 3.83, 3.38], [9.85, 0.17, 1.99], [4.29, 0.45, 2.14], [8.49, 6.6, 3.96], [5.45, 2.58, 3.16], [7.67, 3.94, 5.85], [7.98, 7.06, 6.69]], "Y": [[1.61, 8.52, 9.99], [3.67, 2.31, 1.01], [7.1, 1.82, 6.6], [1.34, 7.64, 2.77], [9.75, 5.97, 0.74], [9.39, 10.64, 8.42], [6.64, 7.56, 2.96], [0.31, 1.54, 0.41]], "Zr": [[9.31, 9.29, 0.82], [7.01, 7.03, 10.19], [9.0, 3.6, 8.99], [1.23, 4.09, 2.82], [5.91, 6.73, 7.16], [6.13, 4.08, 4.57], [7.11, 1.24, 10.3], [4.52, 9.57, 0.9], [5.53, 4.24, 9.38], [1.65, 6.84, 6.52], [9.23, 1.7, 3.27], [3.94, 6.16, 4.14], [6.91, 3.82, 1.66], [9.19, 5.04, 5.04], [9.56, 6.52, 8.03], [3.68, 1.89, 4.49], [0.23, 2.71, 6.54], [8.91, 8.26, 5.15], [3.92, 9.48, 5.36], [5.29, 9.79, 8.43], [3.91, 6.31, 0.53], [2.54, 1.34, 8.28], [1.83, 4.44, 9.57], [3.63, 4.18, 6.71], [6.28, 0.49, 3.13], [0.68, 10.26, 5.5]]}}, "density": {"method": "The volume that VASP's r²SCAN+rVV10 gave after the learned potential's quench.", "known_error": "It was 4% from the measured density (root mean square) in 45 oxide glasses and dense films.", "g_per_cm3": 5.53}, "thermal_conductivity": {"method": "Calculated by the harmonic theory of Allen and Feldman, in r²SCAN+rVV10 without spin, by our plane-wave PAW DFT code. That relaxed the cell's atoms again at its volume, to 0.003 eV/Å, and found its force constants by perturbation theory, at 500 eV and Γ. They were interpolated to 4×4×4 wavevectors, with the long-ranged forces of the Born charges. A mode's diffusivity sums its couplings to the others by the heat flux, and we gave that sum's delta function a Gaussian's standard deviation of 1.1 meV, which is four spacings of the lower half of the modes. The modes have Bose–Einstein statistics, and the structure is frozen at every temperature. Anharmonicity, the long free paths of sound waves, any electrons' heat and a film's interfaces are left out.", "known_error": "It usually reads low, and it failed its check on films. For about 55 bulk oxide glasses at room temperature, it gave a median 0.8 of the measured value, and 0.65 to 1.1 for eight in ten. About a quarter of those were measured as diffusivities, which we multiplied by our own heat capacities. For 19 oxide and nitride films the median was 0.8 too, but that range was 0.5 to 1.6, and it predicted the changes between one laboratory's films no better than assuming none. In–Zn and In–Ga–Zn oxides read 0.45 to 0.75, and no oxide of Hf or Zr could be checked. Other temperatures are nearly unchecked, and the cold values can be much lower still, as Si₃N₄'s was at 100 K.", "at_300_k_w_per_m_k": 1.02, "along_x_y_and_z_at_300_k_w_per_m_k": [1.04, 0.999, 1.01], "by_temperature_w_per_m_k": {"100 K": 0.492, "150 K": 0.701, "200 K": 0.847, "250 K": 0.947, "300 K": 1.02, "400 K": 1.1, "500 K": 1.14, "600 K": 1.17}}, "dielectric_response": {"method": "Perturbation theory in r²SCAN+rVV10 by our DFT code, on a shifted 2×2×2 mesh, with the ions' part from the harmonic modes at Γ. One soft mode can dominate that part in a cell.", "known_error": "These weren't themselves checked against measurements. In 356 oxide cells both constants were a median 2% above those of a method in VASP, whose static constant erred by about 25% against measured oxides. That one was 1.6 to 1.8 times too high for five of nine films with much La or Zr, and only 0.4 to 0.6 of the four highest measured constants, those of Nb₂O₅, SrTa₂O₆, LaLuO₃ and a bismuth borate.", "electronic_dielectric_constant": 4.6, "static_dielectric_constant": 24.9, "mean_born_charges_e": {"O": -2.56, "Y": 3.95, "Zr": 5.09}}, "notes_on_the_results": {"remarks": ["4 of the 6 melts showed Bragg peaks at first, and ended amorphous only when cooled again, faster."]}, "run_times": ["r²SCAN+rVV10 relaxation, perturbation theory with a field and Allen–Feldman sums in our DFT code (98 atoms): 496 s on 16 vCPUs (AMD EPYC)."]}